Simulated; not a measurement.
{"formula": "Ca2Ni2Al", "space_group": "C2/c", "property": "relaxed structure and formation energy", "method": {"name": "r²SCAN", "program": "dft", "known_error": "On alloys and other crystals with few anions or none in our tests, it missed measured formation enthalpies by 0.05 eV per atom and volumes by 1.5% on average. Its competing phases and elements may have used any of our builds. Put on one zero, their energies agreed within 0.13 meV per atom in nine of ten, but about one magnetic run in fifty ended in another state."}, "notes": ["A learned potential took the relaxation's first steps, and DFT finished it. No distortion of lower symmetry was looked for, except any that an order of spins or orbitals brings, so the crystal may be unstable against one.", "The hull is built from a list of measured and predicted phases of these elements, in the same method. Most of those were relaxed by a learned potential and then loosely by DFT, which in a few left the potential's cell as it was.", "In our tests the cohesive energies of 22 transition metals missed by 0.4 eV per atom on average, and a compound carries its elements' errors in proportion.", "The states at the Fermi level are averaged over about 0.1 eV.", "The formation energy is relative to fcc Ca, ferromagnetic fcc Ni and fcc Al.", "Our list of phases has no other structure of this formula, so none was compared."], "structure": {"cell": {"a": 9.394, "b": 5.651, "c": 7.492, "beta": 101.74}, "sites": [["Ca", "8f", 0.1493, 0.1301, 0.1477], ["Ni", "8f", 0.1316, 0.3642, 0.5033], ["Al", "4e", 0, 0.6064, 0.25]], "relaxed_in": "r²SCAN", "before_relaxation": {"source": "a calculated one from the Alexandria database", "space_group": "C2/c", "cell": {"a": 9.47, "b": 5.674, "c": 7.55, "beta": 101.9}, "sites": [["Ca", "8f", 0.1494, 0.1292, 0.1478], ["Ni", "8f", 0.131, 0.3654, 0.5033], ["Al", "4e", 0, 0.6079, 0.25]]}}, "values": {"formation_energy_eV_per_atom": -0.286, "energy_above_hull_meV_per_atom": 35, "cohesive_energy_eV_per_atom": 3.7, "band_gap_eV": 0.0, "states_at_fermi_level_per_eV_per_atom": 0.45, "unenhanced_sommerfeld_coefficient_mJ_per_K2_per_mol_of_atoms": 1.05, "density_g_per_cm3": 3.83, "volume_Å3_per_atom": 19.47, "magnetic_order": "none", "dimensions_of_bonding": 3, "is_polar": false, "nearest_neighbours_Å": {"Ni–Al": 2.43, "Ca–Ni": 2.95}, "neighbours": {"Ca": "6 Ni at 2.95 to 3.05 Å, 4 Al at 3.20 to 3.43 Å and 5 Ca at 3.46 to 3.57 Å", "Ni": "2 Al at 2.43 and 2.46 Å, 2 Ni at 2.58 and 2.90 Å and 6 Ca at 2.95 to 3.05 Å", "Al": "4 Ni (2 at 2.43 and 2 at 2.46 Å) and 8 Ca at 3.20 to 3.43 Å"}, "shortest_distances_of_other_pairs_Å": {"Al–Al": 3.93}, "lowest_mixture_of_other_formulas": [{"formula": "Ca3Ni2", "space_group": "C2/m", "share_of_atoms": 0.5, "formation_energy_eV_per_atom": -0.102, "structure_is_from": "our own calculations"}, {"formula": "NiAl", "space_group": "Pm-3m", "share_of_atoms": 0.4, "formation_energy_eV_per_atom": -0.676, "structure_is_from": "the Materials Project"}, {"formula": "Ca", "share_of_atoms": 0.1}], "energy_above_that_mixture_meV_per_atom": 35}, "notes_on_the_results": {"notes": ["The relaxed crystal is itself among the listed phases, one built by analogy with a form of Ca₂Pd₂Al.", "No lower state came from starting with parallel or opposed spins."]}, "run_times": {"relaxation_and_ground_state": ["The learned potential PET-OMat, first guess at the structure, which DFT may not use (10 atoms): 7 s on 4 vCPUs (AMD EPYC).", "r²SCAN single point, 2 runs (10 atoms): 19 s (192 k-points, light settings) and 26 s (48 k-points, spin-polarised) on 4 vCPUs (Intel Xeon).", "r²SCAN single point, 9 runs: from 8 s (10 atoms, 192 k-points, spin-polarised, light settings) to 27 s (20 atoms, 96 k-points, spin-polarised, light settings) on 16 vCPUs, summing to 2.1 min.", "r²SCAN relaxation (10 atoms, 196 k-points, 4 steps): 8 s on 16 vCPUs (AMD EPYC).", "r²SCAN single point with band energies (10 atoms, 245 k-points, bands at 319 k-points): 12 s on 16 vCPUs (AMD EPYC).", "Together these used 43 vCPU-minutes."]}}